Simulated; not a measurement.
{"formula": "Li2Mn3PuS6", "space_group": "C2/m", "property": "refractive index and optical absorption", "method": {"name": "r²SCAN by independent particles, moved to HSE06's gap, without excitons, local fields, phonons or spin–orbit coupling", "program": "dft", "known_error": "We have no test on magnets, and in our tests on 54 other crystals with direct gaps over 1.2 eV, it missed the refractive index measured below the gap by 3% on average."}, "notes": ["Spin–orbit coupling, which is left out, splits a partly filled f shell, and may change the gap and this spectrum markedly.", "HSE06 can hold up moments and open a false gap in a compound that is really a metal, as many with one d electron or a mixed valence are.", "The onsets share the error of HSE06's gap. We have no test on such magnets, and in our tests on four magnetic dioxides of actinides HSE06 missed the measured gap by 0.3 eV on average.", "The remaining notes are on the crystal's structure and ground state.", "A partly filled 5f shell has several states in r²SCAN, and a calculation can end in one that is up to 0.1 eV per atom above the lowest, with another gap and another ranking of the magnetic orders.", "r²SCAN puts the filled 5f levels of plutonium too high and the empty ones too low, so the real gap may be much wider than r²SCAN's.", "r²SCAN can choose the wrong magnetic order, or give one to a crystal that really has none."], "caution": "Some of these results are doubtful; see the notes after them.", "values": {"refractive_index_at_long_wavelengths": 3.11, "electronic_permittivity": 9.67, "refractive_index_at_589_nm": 2.78, "refractive_index_at_589_nm_by_polarisation": {"at 39° from c": 2.67, "at 40° from b": 2.9, "at 44° from a": 2.85}, "birefringence_at_long_wavelengths": 0.188, "birefringence_at_589_nm": 0.224, "abbe_number": null, "onset_of_direct_absorption_at_1_per_μm_eV": 1.24, "onset_above_band_gap_eV": 0.1, "onset_of_direct_absorption_at_10_per_μm_eV": 1.51, "direct_absorption_at_589_nm_per_μm": 39, "efficiency_of_an_ideal_solar_cell_0.5_μm_thick_by_direct_absorption_percent": 29.7}, "structure": {"cell": {"a": 6.41, "b": 11.106, "c": 6.491, "beta": 109.29}, "sites": [["Li", "4g", 0, 0.1671, 0], ["Mn", "2c", 0, 0, 0.5], ["Mn", "4h", 0, 0.3342, 0.5], ["Pu", "2b", 0, 0.5, 0], ["S", "4i", 0.2514, 0, 0.2625], ["S", "8j", 0.2458, 0.1679, 0.7347]], "relaxed_in": "r²SCAN", "starting_structure": "a calculated one from the Alexandria database"}, "ground_state": {"method": "r²SCAN", "program": "dft", "energy_above_hull_meV_per_atom": 3, "magnetic_order": "antiferromagnetic"}, "notes_on_the_results": {"notes": ["Every transition is moved up by 0.85 eV, which makes the least direct gap 1.22 eV, as in HSE06. The band gap in HSE06 is 1.14 eV, and without phonons nothing is absorbed between the two.", "The transition across r²SCAN's least direct gap is weak: its Kane energy 2|p|²/m is 0.02 eV, as a mean over polarisations. No transition at that point up to 3.0 eV higher has a mean Kane energy of 1 eV.", "The polarisations' onsets lie close together: their spread, from where one reaches 1 per μm to where all do, is 0.08 eV.", "Up to 8 eV, the mean ε₂, smoothed by 0.1 eV, has a peak of 11 at 1.9 eV.", "Light of 589 nm lies above the direct gap, so the index there is the real part of a complex one, which we haven't tested and which can change fast with the wavelength. The mean index doesn't rise from 656 nm to 486, where it is 3.45 and 1.75, so it has no Abbe number.", "Sunlight (AM1.5G) offers 43.0 mA/cm² above the band gap of 1.14 eV, of which a film 500 nm thick on a mirror, with no reflection at its front, absorbs 38.2 by direct transitions. With only the radiative loss of a perfect absorber with that gap, a film's efficiency would be 29.7%. That is as uncertain as the absorption near the edge.", "The shift exceeds the gap that it corrects, so the strength of the absorption near the edge is uncertain. Where that absorption is strong, the index is uncertain too, even at long wavelengths. In a magnet one shift for all transitions is crude, and those within an ion's own shell, which colour many such crystals, are missing. Its magnetic order, with its orbitals, has less symmetry than the given structure, and so adds to any difference between polarisations. Domains, or warmth, would average that part out. With Pu, spin–orbit coupling could lower the edge by anything from almost nothing to about 1.2 eV, and no value from this spectrum is corrected for that. If p, d or f levels of Pu form a band edge, spin–orbit coupling mixes them, which can brighten a weak or forbidden transition, though not one that parity forbids. r²SCAN misplaces the f levels of Pu, so the transitions from or to them are unreliable.", "The remaining notes are on the crystal's structure and ground state.", "The ground state's moments on plutonium are the spins alone, without the orbital moments that spin–orbit coupling brings. The real moments on plutonium, and their order, may be quite different, or they may vanish."]}, "run_times": {"this_property": ["HSE06 single point with band energies, 2 runs (24 atoms, 18 k-points, bands at 9 k-points, spin-polarised): 22 to 34 min each on 16 vCPUs (Intel Xeon).", "PBEsol+U single point, 2 runs (24 atoms, 8 k-points, spin-polarised): 34 s to 4.2 min each on 4 vCPUs (Intel Xeon).", "PBEsol+U search for the lowest filling of the orbitals (24 atoms, 8 k-points, spin-polarised, light settings): 3.8 min on 4 vCPUs (Intel Xeon).", "r²SCAN single point with independent-particle optics, 2 runs (24 atoms, 96 k-points, spin-polarised): 2.6 min (1 k-point for the optics, 83 empty bands) and 39 min (140 empty bands, k·p interpolation between the k-points) on 16 vCPUs (Intel Xeon).", "Together these used 27 vCPU-hours."]}}